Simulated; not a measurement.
{"formula": "Li2TeI6", "space_group": "R-3", "property": "refractive index and optical absorption", "method": {"name": "r²SCAN+rVV10 by independent particles, moved to HSE06's gap, without excitons, local fields, phonons or spin–orbit coupling", "program": "dft", "known_error": "In our tests on 54 crystals with direct gaps over 1.2 eV, it missed the refractive index measured below the gap by 3% on average, while Abbe numbers were about a quarter too high, and absorption near the edge was often only half the measured."}, "notes": ["Local fields would lower the index and the absorption most for light polarised perpendicular to its layers. In our tests on four layered semiconductors, that index less the one within the layers was 0.2 to 0.6 too high, so a large birefringence may be half the real one, and a small one many times too small or of the wrong sign.", "The onsets share the error of HSE06's gap. In our tests on 150 semiconductors to which it gave 1 to 4 eV, HSE06 missed the measured gap by 0.3 eV on average, and was up to about 1 eV too narrow in ionic ones.", "Coordinates of k are in the reciprocal axes of the conventional cell.", "The remaining notes are on the crystal's structure and ground state.", "The gap of a halide in r²SCAN+rVV10 is typically 25 to 35% too narrow, by our tests.", "With spin–orbit coupling a gap in r²SCAN+rVV10 is usually too narrow, so it needn't be nearer the real one than the gap without."], "caution": "Some of these results are doubtful; see the notes after them.", "structure": {"cell": {"a": 7.284, "c": 20.431}, "sites": [["Li", "6c", 0, 0, 0.3326], ["Te", "3a", 0, 0, 0], ["I", "18f", -0.0002, 0.3365, 0.7502]], "relaxed_in": "r²SCAN+rVV10", "starting_structure": "a calculated one, made by putting other elements into a structure from the Materials Project or the Crystallography Open Database and relaxing it with the learned potential PET-OMat"}, "values": {"refractive_index_at_long_wavelengths": 2.69, "electronic_permittivity": 7.24, "refractive_index_at_589_nm": 3.26, "refractive_index_at_589_nm_by_polarisation": {"across c": 3.3, "along c": 3.17}, "birefringence_at_long_wavelengths": 0.053, "birefringence_at_589_nm": 0.123, "abbe_number": null, "onset_of_direct_absorption_at_1_per_μm_eV": 2.59, "onset_above_band_gap_eV": 0.02, "onset_of_direct_absorption_at_10_per_μm_eV": 2.62, "direct_absorption_at_589_nm_per_μm": 0, "efficiency_of_an_ideal_solar_cell_0.5_μm_thick_by_direct_absorption_percent": 10.7}, "ground_state": {"method": "r²SCAN+rVV10", "program": "dft", "energy_above_hull_meV_per_atom": 0, "magnetic_order": "none"}, "notes_on_the_results": {"notes": ["Every transition is moved up by 0.40 eV, which makes the least direct gap 2.59 eV, as in HSE06. The band gap in HSE06 is 2.57 eV, and without phonons nothing is absorbed between the two.", "The transition across r²SCAN+rVV10's least direct gap, at a point near k = (0.14, 0.14, 0.25), is allowed: its Kane energy 2|p|²/m is 1.18 eV, as a mean over polarisations (1.6 across c and 0.24 along c). Another strong transition lies only 0.11 eV higher, and isn't counted.", "The polarisations' onsets lie close together: their spread, from where one reaches 1 per μm to where all do, is 0.01 eV.", "Up to 10 eV, the mean ε₂, smoothed by 0.1 eV, has peaks of 19 at 2.9 eV, 13 at 3.7 eV and 9.0 at 7.6 eV.", "The mean index rises by 1.1331 from 656 to 486 nm, for an Abbe number of 2.0, which doesn't count, since the crystal absorbs at or near those wavelengths.", "Sunlight (AM1.5G) offers 5.4 mA/cm² above the band gap of 2.57 eV, of which a film 500 nm thick on a mirror, with no reflection at its front, absorbs 5.1. With only the radiative loss of a perfect absorber with that gap, a film's efficiency would be 10.7%.", "Spin–orbit coupling, which is left out, narrows the least direct gap by 0.44 eV, and may move the onsets by as much. A solar cell's efficiency could be far from this one."]}, "run_times": {"this_property": ["HSE06 single point with band energies (9 atoms, 50 k-points, bands at 5 k-points): 39 s on 16 vCPUs (Intel Xeon).", "r²SCAN+rVV10 single point with independent-particle optics (9 atoms, 4×4×4 k-mesh, 116 bands, k·p interpolation between the k-points): 53 s on 4 vCPUs (Intel Xeon).", "r²SCAN+rVV10 single point with independent-particle optics (9 atoms, 4×4×4 k-mesh, 1 k-point for the optics, 19 empty bands): 39 s on 4 vCPUs (Intel Xeon).", "Together these used 17 vCPU-minutes."]}}